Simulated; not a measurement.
{"material": "Nb₃Pt on GaSb(001)", "family": "metallic compounds on III–V and II–VI semiconductors", "design": {"semiconductor": "GaSb", "face": "(001)", "contact": "Nb3Pt"}, "name": "Nb₃Pt on GaSb(001)", "semiconductor": "GaSb", "semiconductor_face": "(001)", "contact": "Nb3Pt", "contact_structure": "relaxed from COD 1538015", "contact_space_group": "Pm-3n", "spin": "none, so any magnetic order is left out", "terminating_element": null, "segregated_element": null, "method": "Periodic cells of alternating semiconductor and contact, each with two interfaces and its own orientation of the contact, which takes the strain. The learned potential PET-MAD chose each cell's endings and arrangement. Our DFT code then relaxed all but the semiconductor's middle in r²SCAN (PAW, 480 eV). A barrier joins r²SCAN's Fermi level to the bulk's HSE06 band edges through the electrostatic potential in that middle, with spin–orbit coupling in the valence edge. It and the interface energy are means of the cell's two interfaces. The interface energy is against the bulk semiconductor and the strained contact, whose strain energy is the learned potential's, at the chemical potentials given, which are in the middle of any range that is left free, and against the pure element for any added atoms. That with no reservoir has each cell at the potentials that favour it least, of those that the two crystals allow. A relaxation has settled once its forces are under 0.12 eV/Å and the next step promises under 0.03 eV, or once they are under 0.35 eV/Å and two steps have gained under 0.03 eV.", "check_against_measurements": {"summary": "This method failed its comparison with measurements on such contacts. Against 47 published barriers of cleanly laid contacts on III–V crystals, nearly all pure metals and two on an antimony-covered face, it was 0.30 eV off (root mean square), and 0.19 eV too low on average. The difference between two contacts on one crystal was 0.22 eV off, which is worse than the 0.17 eV of predicting none, though the difference between two semiconductors under one metal did beat that. These compounds, the ordered alloys and interface energies are unchecked. So these values are this method's, and aren't known to be a real contact's.", "properties": {}}, "notes": ["with one cell, the barrier is that of the arrangement found, and another search could give a different one", "every interface is clean and at 0 K; the search lets the outer 3 to 4 Å of each crystal mix, which for a reactive metal can take up most or all of the contact, as that may be only 11 Å thick", "the search is short and can miss the lowest arrangement, and the barriers have no image lowering or band bending", "the k-mesh is shifted to leave out the zone's centre, so states at a band's very edge aren't sampled; a negative barrier means that the Fermi level lies in the band, and its size is rough", "VASP supplied the band edges' small steps from the k-mesh to the true extrema, and the spin–orbit shift"], "electron_barrier_eV": 0.28, "hole_barrier_eV": 0.25, "hse06_band_gap_eV": 0.54, "interface_energy_J_per_m2": 0.78, "interface_energy_with_no_reservoir_J_per_m2": 1.23, "values_are": "means over the cells", "cells_without_a_result": 0, "barrier_standard_error_eV": 0.14, "barrier_standard_error_is": "from the 0.14 eV by which such a contact's cells usually scatter", "chemical_potentials_against_the_elements_eV": {"Ga": -0.23, "Sb": -0.23, "Nb": -0.3, "Pt": -0.91}, "cells": [{"contact_face": "(110)", "contact_strains_percent": [2.7, -3.2], "area_angstrom2": 112.8, "formula": "Ga47Nb54Pt25Sb47", "electron_barrier_eV": 0.28, "hole_barrier_eV": 0.25, "interface_energy_J_per_m2": 0.78, "k_mesh": [4, 2, 1], "largest_force_eV_per_angstrom": 0.084, "relaxation_settled": true, "thickest_mixed_layer_angstrom": 0.2, "contact_atoms": 79, "contact_atoms_over_3.6_angstrom_from_the_semiconductors": 42, "structure_from_the_learned_potential": {"lattice_angstrom": [[8.672, 0.0, 0.0], [0.0, 13.008, 0.0], [-2.289, -1.166, 35.25]], "species": ["Nb", "Nb", "Nb", "Nb", "Nb", "Nb", "Nb", "Nb", "Nb", "Nb", "Nb", "Nb", "Nb", "Nb", "Nb", "Nb", "Nb", "Nb", "Pt", "Pt", "Pt", "Pt", "Pt", "Pt", "Ga", "Ga", "Pt", "Sb", "Sb", "Ga", "Ga", "Sb", "Sb", "Sb", "Sb", "Ga", "Ga", "Ga", "Ga", "Ga", "Ga", "Sb", "Sb", "Sb", "Sb", "Sb", "Sb", "Ga", "Ga", "Ga", "Ga", "Ga", "Ga", "Sb", "Sb", "Sb", "Sb", "Sb", "Sb", "Ga", "Ga", "Ga", "Ga", "Ga", "Ga", "Sb", "Sb", "Sb", "Sb", "Sb", "Sb", "Ga", "Ga", "Ga", "Ga", "Ga", "Ga", "Sb", "Sb", "Sb", "Sb", "Sb", "Sb", "Ga", "Ga", "Ga", "Ga", "Ga", "Ga", "Sb", "Sb", "Sb", "Sb", "Sb", "Sb", "Ga", "Ga", "Ga", "Ga", "Ga", "Ga", "Sb", "Sb", "Sb", "Sb", "Sb", "Sb", "Ga", "Ga", "Sb", "Ga", "Sb", "Ga", "Ga", "Ga", "Sb", "Sb", "Sb", "Ga", "Pt", "Pt", "Pt", "Pt", "Pt", "Pt", "Nb", "Nb", "Nb", "Nb", "Nb", "Nb", "Nb", "Nb", "Nb", "Nb", "Nb", "Nb", "Nb", "Nb", "Nb", "Nb", "Nb", "Nb", "Pt", "Pt", "Pt", "Pt", "Pt", "Pt", "Nb", "Nb", "Nb", "Nb", "Nb", "Nb", "Nb", "Nb", "Nb", "Nb", "Nb", "Nb", "Nb", "Nb", "Nb", "Nb", "Nb", "Nb", "Pt", "Pt", "Pt", "Pt", "Pt", "Pt"], "cartesian_positions_angstrom": [[1.32, 2.167, -14.722], [7.066, 6.476, -14.728], [1.333, 11.898, -14.696], [4.189, 7.568, -14.698], [4.131, 10.788, -14.652], [7.117, 3.253, -14.671], [1.299, 6.996, -13.926], [4.217, 2.695, -13.752], [8.531, 9.159, -13.74], [5.61, 0.498, -13.673], [7.105, 11.365, -13.704], [2.753, 4.837, -13.629], [8.459, 1.066, -12.942], [5.664, 5.337, -12.892], [5.637, 8.777, -12.901], [2.828, 12.952, -12.893], [8.599, 4.361, -12.792], [2.668, 9.59, -12.75], [0.61, 11.446, -12.058], [4.937, 11.297, -12.034], [7.724, 7.01, -12.054], [3.642, 6.992, -12.012], [6.441, 2.615, -11.981], [1.964, 2.513, -11.994], [1.316, 6.306, -11.318], [4.243, 1.516, -11.08], [4.15, 4.148, -11.009], [7.603, 9.563, -10.957], [6.84, 0.012, -10.839], [1.22, 0.62, -10.532], [5.642, 7.292, -10.437], [2.826, 11.369, -10.327], [6.783, 4.649, -10.24], [1.72, 4.146, -9.955], [2.546, 8.437, -9.959], [4.512, 0.099, -8.784], [0.181, 8.739, -8.633], [4.281, 4.266, -8.502], [0.091, 0.025, -8.473], [4.729, 8.495, -8.398], [8.496, 4.348, -8.146], [4.334, 2.11, -6.937], [4.327, 6.4, -6.871], [4.46, 10.855, -7.034], [-0.061, 2.106, -6.843], [-0.023, 6.643, -6.919], [0.027, 10.851, -6.964], [6.504, 10.84, -5.366], [6.504, 2.168, -5.366], [6.504, 6.504, -5.366], [2.168, 10.84, -5.366], [2.168, 2.168, -5.366], [2.168, 6.504, -5.366], [6.504, 13.008, -3.833], [6.504, 4.336, -3.833], [6.504, 8.672, -3.833], [2.168, 13.008, -3.833], [2.168, 4.336, -3.833], [2.168, 8.672, -3.833], [0.0, 8.672, -2.3], [0.0, 0.0, -2.3], [0.0, 4.336, -2.3], [4.336, 8.672, -2.3], [4.336, 0.0, -2.3], [4.336, 4.336, -2.3], [0.0, 10.84, -0.766], [0.0, 2.168, -0.766], [0.0, 6.504, -0.766], [4.336, 10.84, -0.766], [4.336, 2.168, -0.766], [4.336, 6.504, -0.766], [2.168, 6.504, 0.766], [2.168, 10.84, 0.766], [2.168, 2.168, 0.766], [6.504, 6.504, 0.766], [6.504, 10.84, 0.766], [6.504, 2.168, 0.766], [2.168, 8.672, 2.3], [2.168, 13.008, 2.3], [2.168, 4.336, 2.3], [6.504, 8.672, 2.3], [6.504, 13.008, 2.3], [6.504, 4.336, 2.3], [4.336, 4.336, 3.833], [4.336, 8.672, 3.833], [4.336, 0.0, 3.833], [0.0, 4.336, 3.833], [0.0, 8.672, 3.833], [0.0, 0.0, 3.833], [4.336, 6.504, 5.366], [4.336, 10.84, 5.366], [4.336, 2.168, 5.366], [0.0, 6.504, 5.366], [0.0, 10.84, 5.366], [0.0, 2.168, 5.366], [6.502, 2.095, 6.854], [6.442, 6.522, 6.96], [6.459, 10.761, 6.989], [2.191, 2.085, 6.9], [2.185, 6.521, 6.842], [2.213, 10.917, 7.002], [2.389, 4.348, 8.267], [2.774, 8.639, 8.36], [6.234, 4.219, 8.374], [5.781, 8.619, 8.545], [6.656, 0.025, 8.488], [2.497, 0.09, 8.617], [0.006, 4.256, 9.229], [0.237, 0.112, 10.0], [-0.013, 10.313, 10.683], [5.678, 1.002, 10.705], [3.455, 5.878, 10.724], [5.143, 3.567, 10.81], [1.943, 8.236, 10.901], [6.19, 8.404, 11.299], [0.499, 2.556, 11.312], [3.879, 10.647, 11.391], [8.285, 5.701, 11.439], [3.068, 0.72, 11.488], [1.092, 12.278, 12.329], [2.801, 3.613, 12.346], [8.412, 8.123, 12.418], [4.059, 8.068, 12.494], [5.583, 12.323, 12.552], [6.973, 3.656, 12.578], [4.832, 1.991, 13.141], [1.885, 6.332, 13.156], [4.901, 5.347, 13.156], [7.746, 0.941, 13.185], [1.881, 9.743, 13.254], [7.533, 10.686, 13.286], [1.916, 1.509, 14.02], [3.313, 12.326, 14.106], [0.543, 3.734, 14.111], [6.238, 8.027, 14.223], [4.765, 10.149, 14.255], [7.719, 5.89, 14.27], [3.407, 4.261, 14.989], [0.424, 11.802, 15.056], [0.476, 8.579, 15.103], [3.291, 7.45, 15.098], [6.215, 3.102, 15.117], [6.286, 12.938, 15.142], [8.457, 1.564, 15.944], [2.622, 10.192, 16.028], [5.519, 5.848, 15.98], [4.036, 1.497, 15.922], [6.958, 10.195, 16.053], [1.188, 5.848, 16.01], [1.942, 3.158, 16.821], [4.77, 11.845, 16.888], [7.708, 7.522, 16.917], [1.896, 12.905, 16.842], [4.78, 8.52, 16.898], [7.675, 4.186, 16.899], [7.698, 12.376, 17.816], [1.911, 8.03, 17.842], [4.774, 3.667, 17.804], [0.477, 10.215, 17.843], [3.348, 5.85, 17.818], [6.232, 1.513, 17.826], [0.484, 2.076, 18.756], [3.352, 10.728, 18.797], [6.208, 6.391, 18.726], [3.366, 0.99, 18.76], [6.225, 9.67, 18.777], [0.492, 5.295, 18.747], [5.505, 12.353, 19.643], [8.389, 8.035, 19.64], [2.605, 3.682, 19.65], [1.214, 12.387, 19.626], [4.082, 8.044, 19.663], [6.972, 3.673, 19.649]]}, "structure_relaxed_in_r2scan": {"lattice_angstrom": [[8.672, 0.0, 0.0], [0.0, 13.008, 0.0], [-2.282, -1.233, 35.28]], "species": ["Nb", "Nb", "Nb", "Nb", "Nb", "Nb", "Nb", "Nb", "Nb", "Nb", "Nb", "Nb", "Nb", "Nb", "Nb", "Nb", "Nb", "Nb", "Pt", "Pt", "Pt", "Pt", "Pt", "Pt", "Ga", "Ga", "Pt", "Sb", "Sb", "Ga", "Ga", "Sb", "Sb", "Sb", "Sb", "Ga", "Ga", "Ga", "Ga", "Ga", "Ga", "Sb", "Sb", "Sb", "Sb", "Sb", "Sb", "Ga", "Ga", "Ga", "Ga", "Ga", "Ga", "Sb", "Sb", "Sb", "Sb", "Sb", "Sb", "Ga", "Ga", "Ga", "Ga", "Ga", "Ga", "Sb", "Sb", "Sb", "Sb", "Sb", "Sb", "Ga", "Ga", "Ga", "Ga", "Ga", "Ga", "Sb", "Sb", "Sb", "Sb", "Sb", "Sb", "Ga", "Ga", "Ga", "Ga", "Ga", "Ga", "Sb", "Sb", "Sb", "Sb", "Sb", "Sb", "Ga", "Ga", "Ga", "Ga", "Ga", "Ga", "Sb", "Sb", "Sb", "Sb", "Sb", "Sb", "Ga", "Ga", "Sb", "Ga", "Sb", "Ga", "Ga", "Ga", "Sb", "Sb", "Sb", "Ga", "Pt", "Pt", "Pt", "Pt", "Pt", "Pt", "Nb", "Nb", "Nb", "Nb", "Nb", "Nb", "Nb", "Nb", "Nb", "Nb", "Nb", "Nb", "Nb", "Nb", "Nb", "Nb", "Nb", "Nb", "Pt", "Pt", "Pt", "Pt", "Pt", "Pt", "Nb", "Nb", "Nb", "Nb", "Nb", "Nb", "Nb", "Nb", "Nb", "Nb", "Nb", "Nb", "Nb", "Nb", "Nb", "Nb", "Nb", "Nb", "Pt", "Pt", "Pt", "Pt", "Pt", "Pt"], "cartesian_positions_angstrom": [[1.335, 2.159, -14.758], [7.087, 6.489, -14.759], [1.379, 11.902, -14.746], [4.217, 7.589, -14.734], [4.17, 10.801, -14.715], [7.147, 3.28, -14.704], [1.344, 7.013, -13.874], [4.205, 2.702, -13.727], [8.569, 9.185, -13.767], [5.641, 0.521, -13.666], [7.159, 11.39, -13.743], [2.774, 4.848, -13.688], [8.467, 1.057, -13.014], [5.626, 5.365, -12.934], [5.724, 8.754, -12.974], [2.863, 12.992, -12.948], [8.664, 4.374, -12.838], [2.696, 9.542, -12.898], [0.699, 11.426, -12.127], [4.967, 11.238, -12.104], [7.801, 6.982, -12.143], [3.666, 7.011, -12.034], [6.473, 2.733, -12.063], [1.925, 2.533, -12.049], [1.373, 6.232, -11.264], [4.236, 1.523, -11.048], [4.107, 4.117, -11.043], [7.541, 9.648, -11.008], [6.835, 0.046, -10.897], [1.179, 0.592, -10.604], [5.678, 7.415, -10.484], [2.877, 11.299, -10.425], [6.661, 4.744, -10.183], [1.699, 4.063, -9.892], [2.533, 8.429, -9.95], [4.488, 0.104, -8.773], [0.108, 8.721, -8.694], [4.291, 4.255, -8.496], [0.24, 0.03, -8.445], [4.733, 8.515, -8.406], [8.411, 4.334, -8.143], [4.33, 2.114, -6.914], [4.325, 6.405, -6.876], [4.46, 10.862, -7.034], [-0.058, 2.101, -6.825], [-0.023, 6.638, -6.928], [0.031, 10.827, -6.974], [6.504, 10.84, -5.366], [6.504, 2.168, -5.366], [6.504, 6.504, -5.366], [2.168, 10.84, -5.366], [2.168, 2.168, -5.366], [2.168, 6.504, -5.366], [6.504, 13.008, -3.833], [6.504, 4.336, -3.833], [6.504, 8.672, -3.833], [2.168, 13.008, -3.833], [2.168, 4.336, -3.833], [2.168, 8.672, -3.833], [0.0, 8.672, -2.3], [0.0, 0.0, -2.3], [0.0, 4.336, -2.3], [4.336, 8.672, -2.3], [4.336, 0.0, -2.3], [4.336, 4.336, -2.3], [0.0, 10.84, -0.766], [0.0, 2.168, -0.766], [0.0, 6.504, -0.766], [4.336, 10.84, -0.766], [4.336, 2.168, -0.766], [4.336, 6.504, -0.766], [2.168, 6.504, 0.766], [2.168, 10.84, 0.766], [2.168, 2.168, 0.766], [6.504, 6.504, 0.766], [6.504, 10.84, 0.766], [6.504, 2.168, 0.766], [2.168, 8.672, 2.3], [2.168, 13.008, 2.3], [2.168, 4.336, 2.3], [6.504, 8.672, 2.3], [6.504, 13.008, 2.3], [6.504, 4.336, 2.3], [4.336, 4.336, 3.833], [4.336, 8.672, 3.833], [4.336, 0.0, 3.833], [0.0, 4.336, 3.833], [0.0, 8.672, 3.833], [0.0, 0.0, 3.833], [4.336, 6.504, 5.366], [4.336, 10.84, 5.366], [4.336, 2.168, 5.366], [0.0, 6.504, 5.366], [0.0, 10.84, 5.366], [0.0, 2.168, 5.366], [6.515, 2.049, 6.846], [6.42, 6.505, 6.988], [6.457, 10.75, 6.998], [2.182, 2.144, 6.909], [2.193, 6.609, 6.818], [2.215, 10.971, 7.005], [2.197, 4.441, 8.255], [2.794, 8.69, 8.383], [6.093, 4.162, 8.332], [5.762, 8.635, 8.604], [6.767, 0.002, 8.499], [2.54, 0.156, 8.631], [-0.182, 4.469, 9.305], [0.312, 0.216, 10.106], [0.012, 10.268, 10.635], [5.56, 0.864, 10.645], [3.414, 5.796, 10.693], [5.076, 3.425, 10.798], [1.937, 8.111, 10.904], [6.199, 8.865, 11.434], [0.479, 2.738, 11.25], [3.727, 10.788, 11.367], [7.41, 5.977, 11.267], [3.004, 0.843, 11.564], [1.176, 12.162, 12.312], [2.805, 3.58, 12.314], [8.55, 8.056, 12.457], [4.044, 7.964, 12.482], [5.636, 12.336, 12.575], [6.958, 3.578, 12.557], [4.856, 1.945, 13.224], [1.856, 6.193, 13.207], [4.947, 5.345, 13.152], [7.85, 0.955, 13.193], [1.971, 9.656, 13.319], [7.587, 10.657, 13.246], [1.931, 1.452, 14.083], [3.339, 12.28, 14.122], [0.566, 3.657, 14.144], [6.298, 7.963, 14.157], [4.806, 10.106, 14.14], [7.77, 5.811, 14.173], [3.402, 4.208, 15.0], [0.462, 11.787, 15.058], [0.505, 8.517, 15.105], [3.345, 7.367, 15.072], [6.26, 3.07, 15.1], [6.347, 12.867, 15.113], [8.454, 1.495, 15.979], [2.647, 10.118, 16.013], [5.545, 5.776, 15.965], [4.122, 1.47, 15.938], [7.014, 10.132, 16.009], [1.219, 5.796, 16.033], [1.969, 3.084, 16.861], [4.795, 11.781, 16.84], [7.703, 7.438, 16.864], [1.959, 12.853, 16.864], [4.841, 8.514, 16.838], [7.731, 4.167, 16.874], [7.731, 12.305, 17.81], [1.957, 7.975, 17.818], [4.822, 3.62, 17.807], [0.518, 10.152, 17.831], [3.394, 5.796, 17.82], [6.272, 1.459, 17.83], [0.518, 2.026, 18.77], [3.419, 10.685, 18.799], [6.27, 6.334, 18.752], [3.378, 0.937, 18.779], [6.255, 9.604, 18.756], [0.487, 5.25, 18.764], [5.558, 12.31, 19.62], [8.438, 7.976, 19.592], [2.672, 3.63, 19.646], [1.248, 12.326, 19.618], [4.107, 7.983, 19.629], [7.004, 3.611, 19.655]]}}], "notes_on_the_results": {"notes": ["the search could add or remove atoms at the chemical potentials given, as if from a reservoir, and the interface energy includes what that gained; had the two crystals been their only source, with pure elements left over, the same cells would give 1.23 J/m², or less if those elements reacted in turn", "the calculated gap is 0.2 to 0.4 eV narrower than the measured one"]}, "run_times": ["structure search with the learned potential PET-MAD, 2 runs (169 to 173 atoms): 1,063 to 1,156 s each on 16 vCPUs (AMD EPYC).", "r²SCAN relaxation in our DFT code (173 atoms): 359 s on 60 vCPUs (AMD EPYC).", "r²SCAN single point in our DFT code (173 atoms): 659 s on 60 vCPUs (Intel Xeon)."]}